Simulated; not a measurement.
{"material": "amorphous Al₆₂Si₃₈ oxide", "nominal_atomic_percent": {"Al": 23.05, "O": 62.83, "Si": 14.13}, "how_its_cells_were_made": "The learned potential PET-MAD-S 1.6 cooled 6 melts of about 100 atoms (starting temperature 3500 to 4000 K) at 78 to 89 K/ps, with its pressure corrected to DFT's, to 45% of their starting temperature, and then to 300 K in a few ps. VASP, in r²SCAN+rVV10 without spin, then relaxed each glass's atoms and volume at 0 K. Springs kept the hot anions from pairing. So fast a quench leaves more disorder than a real glass has, and the composition may really crystallise or unmix.", "cell": "Number 3 of 6. One cell's values scatter about the glass's.", "atoms_in_the_cell": {"Al": 22, "O": 61, "Si": 14}, "structure": {"method": "A learned potential's quench, last relaxed in r²SCAN+rVV10 by our DFT code.", "cubic_cell_side_angstrom": 10.501, "positions_angstrom": {"Al": [[6.68, 2.11, 5.27], [9.59, 2.18, 1.48], [2.86, 5.51, 2.36], [10.09, 7.4, 10.38], [7.88, 3.95, 7.09], [7.26, 0.26, 2.65], [1.67, 3.55, 0.78], [4.3, 5.32, 10.09], [1.35, 9.82, 3.7], [2.94, 9.14, 5.95], [10.21, 2.16, 8.98], [9.43, 0.18, 4.66], [4.95, 10.12, 0.87], [4.32, 0.78, 3.75], [8.3, 3.98, 3.68], [4.11, 7.52, 8.11], [1.28, 8.53, 8.67], [5.83, 9.49, 5.61], [8.71, 0.04, 10.33], [1.55, 0.29, 0.41], [9.73, 8.97, 2.04], [2.11, 4.5, 5.64]], "O": [[5.52, 0.45, 2.42], [2.87, 7.22, 2.05], [7.02, 3.9, 2.53], [9.3, 5.9, 10.04], [5.42, 0.68, 5.18], [10.27, 7.64, 8.49], [7.18, 9.81, 9.85], [7.38, 1.89, 6.92], [5.47, 3.29, 4.74], [0.97, 2.46, 2.09], [5.03, 1.09, 10.4], [4.3, 3.51, 9.2], [6.92, 9.9, 7.17], [9.57, 9.08, 0.23], [9.43, 2.65, 3.25], [9.77, 7.51, 6.01], [3.61, 2.32, 3.28], [8.95, 3.46, 8.62], [4.38, 5.74, 8.22], [3.07, 4.64, 0.72], [7.95, 3.54, 5.32], [4.55, 8.52, 6.29], [5.32, 8.5, 8.79], [8.91, 0.8, 8.7], [7.81, 7.77, 8.07], [6.14, 4.06, 7.34], [3.5, 1.27, 8.29], [0.94, 3.46, 4.85], [9.16, 5.39, 3.33], [0.52, 3.74, 9.9], [2.17, 0.08, 6.48], [4.71, 4.84, 2.61], [10.09, 7.23, 1.71], [1.46, 10.27, 9.07], [5.46, 8.55, 1.47], [2.55, 8.15, 7.61], [9.33, 0.03, 6.34], [1.06, 5.01, 1.96], [7.85, 9.06, 2.31], [0.95, 9.94, 1.9], [0.92, 2.0, 7.8], [2.52, 1.93, 0.12], [6.24, 8.65, 4.15], [3.4, 3.86, 6.64], [9.99, 9.3, 3.76], [8.9, 3.56, 0.73], [8.35, 0.88, 1.4], [7.81, 0.85, 4.21], [3.2, 9.59, 0.59], [3.03, 4.76, 4.11], [0.82, 6.56, 3.88], [8.69, 5.51, 7.2], [3.72, 7.07, 10.05], [5.86, 5.24, 0.35], [10.39, 1.22, 0.07], [1.44, 5.97, 6.26], [1.55, 8.49, 5.1], [1.39, 7.87, 10.33], [6.73, 6.53, 2.54], [0.55, 0.94, 4.24], [3.1, 10.06, 4.05]], "Si": [[2.0, 0.84, 7.83], [9.46, 4.34, 9.96], [6.2, 5.12, 1.91], [9.11, 7.02, 7.43], [4.3, 3.7, 3.77], [0.53, 2.48, 3.7], [8.16, 0.55, 7.28], [6.81, 8.92, 8.58], [6.5, 8.12, 2.63], [2.87, 7.94, 0.62], [4.6, 4.21, 7.64], [3.91, 1.95, 9.68], [10.45, 5.97, 2.69], [0.71, 7.11, 5.38]]}}, "density": {"method": "The volume that VASP's r²SCAN+rVV10 gave after the learned potential's quench.", "known_error": "It was 4% from the measured density (root mean square) in 45 oxide glasses and dense films.", "g_per_cm3": 2.81}, "thermal_conductivity": {"method": "Calculated by the harmonic theory of Allen and Feldman, in r²SCAN+rVV10 without spin, by our plane-wave PAW DFT code. That relaxed the cell's atoms again at its volume, to 0.003 eV/Å, and found its force constants by perturbation theory, at 500 eV and Γ. They were interpolated to 4×4×4 wavevectors, with the long-ranged forces of the Born charges. A mode's diffusivity sums its couplings to the others by the heat flux, and we gave that sum's delta function a Gaussian's standard deviation of 1.6 meV, which is four spacings of the lower half of the modes. The modes have Bose–Einstein statistics, and the structure is frozen at every temperature. Anharmonicity, the long free paths of sound waves, any electrons' heat and a film's interfaces are left out.", "known_error": "It usually reads low, and it failed its check on films. For about 55 bulk oxide glasses at room temperature, it gave a median 0.8 of the measured value, and 0.65 to 1.1 for eight in ten. About a quarter of those were measured as diffusivities, which we multiplied by our own heat capacities. For 19 oxide and nitride films the median was 0.8 too, but that range was 0.5 to 1.6, and it predicted the changes between one laboratory's films no better than assuming none. In–Zn and In–Ga–Zn oxides read 0.45 to 0.75, and no oxide of Hf or Zr could be checked. Other temperatures are nearly unchecked, and the cold values can be much lower still, as Si₃N₄'s was at 100 K.", "at_300_k_w_per_m_k": 1.18, "along_x_y_and_z_at_300_k_w_per_m_k": [1.17, 1.24, 1.13], "by_temperature_w_per_m_k": {"100 K": 0.493, "150 K": 0.747, "200 K": 0.938, "250 K": 1.08, "300 K": 1.18, "400 K": 1.31, "500 K": 1.39, "600 K": 1.44}}, "dielectric_response": {"method": "Perturbation theory in r²SCAN+rVV10 by our DFT code, on a shifted 2×2×2 mesh, with the ions' part from the harmonic modes at Γ. One soft mode can dominate that part in a cell.", "known_error": "These weren't themselves checked against measurements. In 356 oxide cells both constants were a median 2% above those of a method in VASP, whose static constant erred by about 25% against measured oxides. That one was 1.6 to 1.8 times too high for five of nine films with much La or Zr, and only 0.4 to 0.6 of the four highest measured constants, those of Nb₂O₅, SrTa₂O₆, LaLuO₃ and a bismuth borate.", "electronic_dielectric_constant": 2.56, "static_dielectric_constant": 6.89, "mean_born_charges_e": {"Al": 2.79, "O": -1.73, "Si": 3.16}}, "run_times": ["r²SCAN+rVV10 relaxation, perturbation theory with a field and Allen–Feldman sums in our DFT code (97 atoms): 347 s on 16 vCPUs (AMD EPYC)."]}